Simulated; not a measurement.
{"formula": "LiGaSi", "space_group": "F-43m", "property": "orbital make-up of the electronic states", "method": {"name": "r²SCAN, with Löwdin's projections of the states", "program": "our DFT code", "known_error": "In our tests on 61 crystals, our DFT code and VASP agreed within 0.05 eV on a centre and 1 point on a share nine times in ten, but another choice of orbitals often changes a share by 10 to 60% of itself, and typically moves a centre by 0.1 eV, or by 0.3 for an early metal's d and 0.7 for a metal's p."}, "notes": ["Our DFT code projects the states on free atoms' orbitals, made orthogonal by Löwdin's method, and our own script averages over energy, so counts and shares are approximate.", "A shell's centre is the mean energy of the middle 80% of its filled states, over all its element's atoms, and its marks are the means around their 10% and 90% points. Its count includes its share of the bonds, so a formally empty shell has one too.", "Energies are from the valence-band top, and states are counted down to −17 eV. A shell may have gaps between its marks, so its centre is a mean and needn't be a level. Weight in a distant band can pull a mark far out, and the centre too.", "The shares of the highest filled and the lowest empty state are means over any states that are degenerate with them. Those within 0.3 eV can differ, since a flatter band nearby can outweigh that state.", "The rest of the states lies in shells that aren't named, such as most elements' outer s, or in no orbital, as between the atoms. Most metals' empty p shells aren't projected on, so their neighbours' counts and shares take in part of that weight.", "The remaining notes are on the crystal's structure and ground state.", "A real form can lie above another if it is made at high pressure or temperature. DFT can also misrank two forms, as r²SCAN puts rutile above anatase, and hcp Co above bcc."], "caution": "The crystal's structure or ground state is in some doubt; see the notes after the results.", "structure": {"cell": {"a": 5.828}, "sites": [["Li", "4a", 0, 0, 0], ["Ga", "4c", 0.25, 0.25, 0.25], ["Si", "4b", 0.5, 0.5, 0.5]], "relaxed_in": "r²SCAN", "starting_structure": "a calculated one from the Materials Project"}, "values": {"filled_shells": {"Ga 4s": {"electrons_per_atom": 1.1, "centre_eV": -7.9, "lower_mark_eV": -10.6, "upper_mark_eV": -4.1}, "Ga 4p": {"electrons_per_atom": 2.5, "centre_eV": -4.08, "lower_mark_eV": -9.1, "upper_mark_eV": -1.6}, "Si 3p": {"electrons_per_atom": 3.0, "centre_eV": -3.63, "lower_mark_eV": -7.7, "upper_mark_eV": -1.4}}, "shares_within_0.3_eV_of_the_valence_band_top_percent": {"Si 3p": 67, "Ga 4p": 28, "the rest": 4}, "shares_within_0.3_eV_of_the_conduction_band_bottom_percent": {"Si 3p": 37, "Ga 4s": 29, "Ga 4p": 9, "the rest": 24}, "shares_of_the_highest_filled_state_percent": {"Si 3p": 73, "Ga 4p": 23, "the rest": 5}, "shares_of_the_lowest_empty_state_percent": {"Si 3p": 46, "Ga 4s": 35, "the rest": 20}}, "ground_state": {"method": "r²SCAN", "program": "our DFT code", "energy_above_hull_meV_per_atom": 44, "magnetic_order": "none"}, "notes_on_the_results": {"notes": ["The remaining notes are on the crystal's structure and ground state.", "Another structure of this formula, one built by analogy with a form of LiGaGe, in space group P6_3mc, lies 37 meV per atom below the crystal.", "In r²SCAN, a gap as narrow as this crystal's is often half the real one, or less."]}, "run_times": {"this_property": ["Our DFT code, r²SCAN single point with density of states (3 atoms, 9×9×9 k-mesh, 17×17×17 k-mesh for the density of states): 12 s on 4 vCPUs (Intel Xeon)."]}}